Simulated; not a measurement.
{"formula": "MgFeF4", "space_group": "P-1", "property": "effective masses", "method": {"name": "r²SCAN+U without spin–orbit coupling or phonons, as the bare bands' conductivity masses, averaged over each edge's carriers at 300 K", "program": "The DFT code and BoltzTraP2 26.3.1"}, "notes": ["A carrier's mass is the harmonic mean over directions.", "The distance to the next band is the least at one k-point, among the states within 0.1 eV of the edge.", "A density-of-states mass is that of one band with both spins which would hold as many carriers.", "The moments are held in their order, which a real crystal may have lost at 300 K. Another order, even of nearly the same energy, can halve or double a heavy mass.", "Values are capped at 50 mₑ. A heavier mass is only rough, and the interpolation's noise can make it far too light.", "These masses can depend strongly on the U, and with the same U two codes differed by a quarter in one of our tests. Real carriers in such a crystal may hop as small polarons, which are left out.", "Coordinates of k are in the reciprocal axes of the conventional cell.", "The remaining notes are on the crystal's structure and ground state.", "In our tests on five chlorides and bromides, the gap in r²SCAN with a U was up to 1.5 eV too narrow. We have tested no fluoride, whose gap may be several eV too narrow.", "r²SCAN+U can choose the wrong magnetic order, or give one to a crystal that really has none."], "caution": "Some of these results are doubtful; see the notes after them.", "structure": {"cell": {"a": 5.015, "b": 5.492, "c": 5.702, "alpha": 109.5, "beta": 109.13, "gamma": 90.43}, "sites": [["Mg", "2i", 0.2511, 0.6757, 0.4892], ["Fe", "1a", 0, 0, 0], ["Fe", "1e", 0.5, 0.5, 0], ["F", "2i", 0.1586, 0.4555, 0.6926], ["F", "2i", 0.1919, 0.9719, 0.7503], ["F", "2i", 0.2919, 0.7871, 0.2115], ["F", "2i", 0.3498, 0.3333, 0.2649]], "relaxed_in": "r²SCAN+U (U = 2.5 eV on Fe)", "starting_structure": "a calculated one from the Alexandria database"}, "values": {"electron_mass_mₑ": 28, "electron_masses_by_direction_mₑ": {"at 18° from c": 25, "at 11° from b": 27, "at 11° from the normal to the bc plane": 34}, "electron_density_of_states_mass_mₑ": 4.7, "effective_density_of_conduction_states_at_300_K_per_cm3": 2.5e+20, "conduction_bottom_at": "Γ", "distance_to_the_next_conduction_band_of_its_spin_eV": 0.1, "distance_to_the_conduction_bottom_of_the_other_spin_eV": 0.09, "hole_mass_mₑ": "over 50", "hole_masses_by_direction_mₑ": {"at 10° from b": "over 50", "at 22° from [111]": "over 50", "at 9° from [10−1]": "over 50"}, "hole_density_of_states_mass_mₑ": 26, "effective_density_of_valence_states_at_300_K_per_cm3": 3.3e+21, "valence_top_at": "zone-boundary point k = (0.5, −0.5, 0)", "distance_to_the_next_valence_band_of_its_spin_eV": 1.96, "distance_to_the_valence_top_of_the_other_spin_eV": 0.35}, "ground_state": {"method": "r²SCAN+U", "program": "dft", "energy_above_hull_meV_per_atom": 74, "magnetic_order": "ferrimagnetic"}, "notes_on_the_results": {"notes": ["Holes, whose edge lies at the zone-boundary point k = (0.5, −0.5, 0): 110 mₑ at 10° from b, 260 at 22° from [111] and 1900 at 9° from [10−1], with a harmonic mean of 220. Their density-of-states mass, that of one band with both spins which would hold as many carriers as all their valleys do, is 25.7 mₑ. At the edge's own wavevector, the next band of its spin lies 1.98 eV lower. Among the states within 0.1 eV of the edge, that vertical distance falls to about 1.96 eV. The other spin's edge lies about 0.35 eV lower.", "The remaining notes are on the crystal's structure and ground state.", "Its opposed Fe moments are equal, as in an antiferromagnet, and it counts as ferrimagnetic only because no symmetry relates their sites."], "on_the_method": {"known_error": "We have no test on magnets or on bands as narrow as its electrons' and holes', whose masses depend strongly on the functional and the U, and whose real carriers often hop as small polarons."}}, "run_times": {"this_property": ["r²SCAN+U single point with band energies, 5 runs (12 atoms, 288 k-points, spin-polarised): from 22 s (bands at 110 k-points) to 32 s (bands at 320 k-points) on 16 vCPUs, summing to 2.1 min.", "BoltzTraP2, band interpolation and Boltzmann transport (12 atoms, 6 bands, 406 irreducible k-points): 11 s on 4 vCPUs (AMD EPYC).", "Together these used 35 vCPU-minutes."]}}